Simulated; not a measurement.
{"formula": "MgRh3B", "space_group": "Pm-3m", "property": "orbital make-up of the electronic states", "method": {"name": "r²SCAN, with Löwdin's projections of the states", "program": "our DFT code", "known_error": "In our tests on 61 crystals, our DFT code and VASP agreed within 0.05 eV on a centre and 1 point on a share nine times in ten, but another choice of orbitals often changes a share by 10 to 60% of itself, and typically moves a centre by 0.1 eV, or by 0.3 for an early metal's d and 0.7 for a metal's p."}, "notes": ["Our DFT code projects the states on free atoms' orbitals, made orthogonal by Löwdin's method, and our own script averages over energy, so counts and shares are approximate.", "A shell's centre is the mean energy of the middle 80% of its filled states, over all its element's atoms, and its marks are the means around their 10% and 90% points. Its count includes its share of the bonds, so a formally empty shell has one too.", "Energies are from the Fermi level, and states are counted down to −12 eV, or −17 for B 2p. A shell may have gaps between its marks, so its centre is a mean and needn't be a level. Weight in a distant band can pull a mark far out, and the centre too.", "Densities of states are of both spins, and are converged to about 5%, except beside narrow peaks and in dips. Those at the Fermi level are averaged over about 0.1 eV, so beside a steep edge they take in its tail.", "The rest of the states lies in shells that aren't named, such as most elements' outer s, or in no orbital, as between the atoms. Most metals' empty p shells aren't projected on, so their neighbours' counts and shares take in part of that weight."], "values": {"filled_shells": {"Rh 4d": {"electrons_per_atom": 8.3, "centre_eV": -2.5, "lower_mark_eV": -5.1, "upper_mark_eV": -0.7}, "B 2p": {"electrons_per_atom": 2.5, "centre_eV": -4.41, "lower_mark_eV": -6.4, "upper_mark_eV": -1.0}}, "states_at_the_fermi_level_per_eV_per_atom": 0.64, "mean_states_per_eV_per_atom_in_ranges_from_the_fermi_level": {"−1.5 to 0 eV": 1.16, "−0.3 to 0 eV": 0.77, "0 to 0.3 eV": 0.7, "0 to 1.5 eV": 0.29}, "shares_at_the_fermi_level_percent": {"Rh 4d": 83, "B 2p": 3, "the rest": 13}, "states_at_the_fermi_level_per_eV_per_atom_of_its_element": {"Rh 4d": 0.89, "B 2p": 0.11}}, "structure": {"cell": {"a": 4.071}, "sites": [["Mg", "1a", 0, 0, 0], ["Rh", "3c", 0, 0.5, 0.5], ["B", "1b", 0.5, 0.5, 0.5]], "relaxed_in": "r²SCAN", "starting_structure": "a calculated one from the Alexandria database"}, "ground_state": {"method": "r²SCAN", "program": "our DFT code", "energy_above_hull_meV_per_atom": 48, "magnetic_order": "none"}, "notes_on_the_results": {"notes": ["Within 1.5 eV of the Fermi level the density of states, per eV and atom and averaged over about 0.1 eV, is highest (1.76) at −1.25 eV. It stays above half of that from −2.12 to −0.58 eV, which reaches beyond those 1.5 eV. Within 1.5 eV of the Fermi level it is lowest (0.015) at +0.80 eV."]}, "run_times": {"this_property": ["Our DFT code, r²SCAN single point with density of states (5 atoms, 9×9×9 k-mesh, 16×16×16 k-mesh for the density of states): 9 s on 4 vCPUs (AMD EPYC)."]}}